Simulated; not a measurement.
{"formula": "ZrCrAs2", "space_group": "P-3m1", "property": "altermagnetism and spin splitting", "method": {"name": "r²SCAN", "program": "dft", "known_error": "Its classing of a given order agreed with a second analysis for all 137 antiferromagnets in our tests, so it is as sure as the calculated order and structure."}, "notes": ["The remaining notes are on the crystal's structure and ground state.", "r²SCAN puts the magnetic metals Cr, Fe and Co too low in energy beside many of their compounds, so one that has been made can seem unstable, most of all where that element is among its competing phases.", "r²SCAN can give a metal moments that are too large, or that the real one lacks, and can choose the wrong order."], "values": {"is_altermagnet": false, "largest_spin_moment_within_a_sphere_μB": 3.01}, "structure": {"cell": {"a": 3.721, "c": 6.263}, "sites": [["Zr", "1a", 0, 0, 0], ["Cr", "1b", 0, 0, 0.5], ["As", "2d", "1/3", "2/3", 0.2752]], "relaxed_in": "r²SCAN", "starting_structure": "a calculated one, made by putting other elements into a structure from the Materials Project or the Crystallography Open Database and relaxing it with the learned potential PET-OMat"}, "ground_state": {"method": "r²SCAN", "program": "dft", "energy_above_hull_meV_per_atom": 15, "magnetic_order": "antiferromagnetic"}, "notes_on_the_results": {"notes": ["In the calculated order, spins are parallel out to 3.72 Å, and opposed in all of the Cr–Cr pairs at 6.26 Å and in none at 6.44 Å. The real crystal's pattern can be another.", "It isn't an altermagnet, since a translation takes one spin's atoms to the other's, which makes the two spins' bands the same at every k-point. None of the orders that were searched is one."]}}